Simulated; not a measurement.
{"material": "GaN with B on 16.7% of the cation sites, as a (0001) film at -3% biaxial strain", "wanted": "its permittivity, stiffness and piezoelectric constants", "series": ["GaN with 8 X on cation sites, in a cell of 48 formula units, as a film at -3% strain: the element X changes", "Wurtzites with 8 B on cation sites, in a cell of 48 formula units, as a film at -3% strain: the host changes", "GaN with n B on cation sites, in a cell of 48 formula units, as a film at -3% strain: the number n changes", "GaN with 8 B on cation sites, in a cell of 48 formula units, as a film: the strain changes"], "method": "Plane-wave PAW DFT in our DFT code, at 0 K, in a neutral periodic cell of 48 formula units, Ga40B8N48, with a smooth cutoff centred at 570 eV (510 in HSE06). Structures were searched with the learned potential PET-MAD, and relaxed on the forces of r²SCAN+rVV10. The cations are in one fixed quasi-random arrangement. The film is a bulk cell with no surfaces, whose plane is held at this strain from the same composition's stress-free wurtzite phase (positive is tensile). Its height is free. Values in r²SCAN, PBEsol and LDA are each relaxed again in that functional, on its own lattice. Gaps are between the last filled and the first empty level on four k-points that include Γ, after a search for lower electronic states, and HSE06's are on the r²SCAN+rVV10 structures. Optical permittivities and Born charges are by perturbation theory, on k-points that our DFT code refines. The ions' harmonic response, the stiffness and the Berry phases are by finite differences on a shifted 2×2×2 k-mesh.", "definitions": "Permittivities are relative and at fixed strain, stiffnesses are at fixed field, and piezoelectric constants are the proper ones. All are those of one domain, with no part from moving walls, hopping defects or a change of phase. Axis 3 is c, from a cation to the anion that it bonds along c, and the tensors are averaged about it. d33f = e33/C33 and e31f = e31 − e33·C13/C33 are a clamped film's, kt² = e33²/(e33² + ε₀·ε33·C33), and the sound speed is the longitudinal one at open circuit. Stiffnesses are the slopes of the stress in the strained state, and C13 is that of σ3. The effective polar frequency is that at which one vibration with all the Born charges' strength would give the ions' part of the permittivity. The shifts are means along axis 3, for a field or a strain along it, and linearity is tested only there. Coordinations are Hoppe's effective ones.", "known_errors": ["Mean errors of r²SCAN+rVV10 against measurements at room temperature, with marks that were set beforehand: undoped wurtzites' stiffness, 5% on 15 values (mark 10%); undoped wurtzites' piezoelectric constants, 17% on 6 values (mark 20%); undoped wurtzites' static permittivity, 8% on 5 values (mark 15%); d33 in wurtzite alloys other than AlScN, 57% on 4 values (mark 30%), which misses; their gain in d33, 37% on 6 changes with doping (mark 50%); wurtzites' optical permittivity, 12% on 11 values (mark 10%) and 37% on 5 changes with doping (mark 50%), which misses.", "For GaN alone, the sizes were off by these amounts: static permittivity +0 to +1% (2 values); stiffness −2 to +5% (5 values); optical permittivity +1% (1 value).", "Most alloys' measured values are films' or resonators', and laboratories differ by up to about half, so that error may not all be the method's. Strained films, GaN's piezoelectric constants and hosts other than AlN, GaN and ZnO weren't checked against measurements.", "Against denser k-meshes, in three alloys, the semilocal permittivities, stiffnesses and e33 moved by 0.2% at most, and the shears' e by under 2%.", "In 8 polar cells VASP, along our DFT code's patterns of shifts, differed on average by 12.6% in the ions' part of ε33, 1.2% in e33 and 0.3% in C33.", "In 12 nitride alloys, the standard deviation between two or three quasi-random arrangements was 0 to 8% in e33, 1 to 12% in d33f and 0 to 5% in ε33."], "phases": {"wurtzite": {"static_permittivity_33": {"r²SCAN+rVV10": 11.32, "r²SCAN": 11.42, "PBEsol": 11.84, "LDA": 11.46}, "static_permittivity_11": {"r²SCAN+rVV10": 9.03, "r²SCAN": 9.06, "PBEsol": 9.47, "LDA": 9.14}, "optical_permittivity_33": {"r²SCAN+rVV10": 5.7, "r²SCAN": 5.69, "PBEsol": 6.17, "LDA": 5.99}, "optical_permittivity_11": {"r²SCAN+rVV10": 5.16, "r²SCAN": 5.15, "PBEsol": 5.57, "LDA": 5.42}, "e33_C_per_m2": {"r²SCAN+rVV10": -0.25, "r²SCAN": -0.31, "PBEsol": -0.22, "LDA": -0.22}, "e31_C_per_m2": {"r²SCAN+rVV10": -0.71, "r²SCAN": -0.68, "PBEsol": -0.73, "LDA": -0.76}, "e15_C_per_m2": {"r²SCAN+rVV10": -0.43, "r²SCAN": -0.41, "PBEsol": -0.43, "LDA": -0.46}, "d33f_pm_per_V": {"r²SCAN+rVV10": -0.53, "r²SCAN": -0.67, "PBEsol": -0.5, "LDA": -0.47}, "e31f_C_per_m2": {"r²SCAN+rVV10": -0.65, "r²SCAN": -0.6, "PBEsol": -0.67, "LDA": -0.7}, "thickness_coupling_kt2_percent": {"r²SCAN+rVV10": 0.1, "r²SCAN": 0.2, "PBEsol": 0.1, "LDA": 0.1}, "C33_GPa": {"r²SCAN+rVV10": 466, "r²SCAN": 459, "PBEsol": 444, "LDA": 468}, "C11_GPa": {"r²SCAN+rVV10": 471, "r²SCAN": 468, "PBEsol": 447, "LDA": 473}, "C12_GPa": {"r²SCAN+rVV10": 195, "r²SCAN": 190, "PBEsol": 185, "LDA": 197}, "C13_GPa": {"r²SCAN+rVV10": 116, "r²SCAN": 112, "PBEsol": 110, "LDA": 119}, "C44_GPa": {"r²SCAN+rVV10": 104, "r²SCAN": 104, "PBEsol": 98, "LDA": 104}, "sound_speed_along_c_km_per_s": {"r²SCAN+rVV10": 8.64, "r²SCAN": 8.61, "PBEsol": 8.45, "LDA": 8.56}, "gap_eV": {"r²SCAN+rVV10": 2.84, "r²SCAN": 2.84, "PBEsol": 2.35, "LDA": 2.58, "HSE06": 3.78}, "lattice_constants_A": {"r²SCAN+rVV10": [2.978, 5.117], "r²SCAN": [2.984, 5.127], "PBEsol": [2.982, 5.123], "LDA": [2.957, 5.077]}, "what_explains_them_in_r²SCAN+rVV10": {"c_over_a": 1.718, "mean_u": 0.372, "least_and_most_buckling_of_a_column_A": [0.26, 0.87], "volume_per_cation_site_A3": 19.65, "density_g_per_cm3": 6.245, "by_element": {"Ga": {"coordination": 4.0, "bond_A": 1.906, "bader_charge_e": 1.67, "born_charge_11_33_e": [2.58, 2.75], "shift_against_N_pm_per_MV_per_cm": 0.22, "shift_against_N_pm_per_percent_of_strain": 0.58}, "B": {"coordination": 3.8, "bond_A": 1.594, "bader_charge_e": 2.25, "born_charge_11_33_e": [2.35, 2.49], "shift_against_N_pm_per_MV_per_cm": 0.25, "shift_against_N_pm_per_percent_of_strain": -0.98}, "N": {"coordination": 3.3, "bond_A": 1.798, "bader_charge_e": -1.76, "born_charge_11_33_e": [-2.54, -2.71]}}, "mean_stress_in_the_plane_GPa": -16.7, "effective_polar_frequency_11_33_per_cm": [639, 564], "ions'_part_of_the_permittivity_33": {"linear": 5.62, "between fields of ±1 MV/cm": 5.62}, "with_the_ions_clamped": {"e33_C_per_m2": -1.01, "C33_GPa": 556}, "ions'_part_of_e33_C_per_m2": {"linear": 0.76, "between strains of ±0.5%": 0.75}}}}, "changes": {"from": "GaN with B on 16.7% of the cation sites, as a (0001) film at 0% biaxial strain", "the wurtzite phase's static permittivity along c": {"r²SCAN+rVV10": -0.52, "r²SCAN": -0.35, "PBEsol": -1.04, "LDA": -1.99, "methods_agree_on_the_sign": "yes"}, "the wurtzite phase's e33, in C/m²": {"r²SCAN+rVV10": -0.23, "r²SCAN": -0.34, "PBEsol": 0.12, "LDA": 0.95, "methods_agree_on_the_sign": "no"}, "the wurtzite phase's d33 with its plane clamped, in pm/V": {"r²SCAN+rVV10": -0.47, "r²SCAN": -0.74, "PBEsol": 0.45, "LDA": 3.36, "methods_agree_on_the_sign": "no"}, "the wurtzite phase's thickness coupling kt², in %": {"r²SCAN+rVV10": 0.1, "r²SCAN": 0.2, "PBEsol": -0.2, "LDA": -3.5, "methods_agree_on_the_sign": "no"}, "the wurtzite phase's C33, in GPa": {"r²SCAN+rVV10": 70, "r²SCAN": 60, "PBEsol": 90, "LDA": 163, "methods_agree_on_the_sign": "yes"}}, "r²SCAN+rVV10_structure_of_the_wurtzite_phase": {"cell_A": [[8.934, 0.0, 0.0], [0.0, 10.317, 0.0], [0.0, 0.0, 10.235]], "fractional_positions": {"Ga": "0.9980 0.9973 0.0032; 0.1689 0.2521 0.0016; 0.9953 0.1723 0.2520; 0.1679 0.4241 0.2468; 0.0064 0.9989 0.5039; 0.1743 0.2510 0.5020; 0.0002 0.1661 0.7529; 0.1799 0.4273 0.7483; 0.9939 0.4992 0.0081; 0.1782 0.7458 0.0012; 0.9972 0.6655 0.2528; 0.1747 0.9096 0.2610; 0.0027 0.5015 0.4956; 0.1839 0.7413 0.5036; 0.0050 0.6666 0.7537; 0.1788 0.9075 0.7450; 0.3402 0.9995 0.0020; 0.5002 0.2502 0.9946; 0.3361 0.1625 0.2587; 0.5028 0.4283 0.2481; 0.4902 0.2558 0.5085; 0.3345 0.1688 0.7444; 0.3422 0.5068 0.9870; 0.5021 0.7505 0.0069; 0.5025 0.9067 0.2518; 0.4904 0.7421 0.4945; 0.4954 0.9115 0.7514; 0.8287 0.2478 0.0090; 0.6629 0.1716 0.2453; 0.6550 0.0036 0.5027; 0.8302 0.2544 0.4959; 0.6588 0.1720 0.7582; 0.8262 0.4161 0.7501; 0.6665 0.4987 0.0084; 0.8242 0.7540 0.0100; 0.8229 0.9158 0.2488; 0.6575 0.5013 0.4945; 0.8275 0.7517 0.4984; 0.6562 0.6596 0.7522; 0.8258 0.9176 0.7594", "B": "0.3353 0.9970 0.4991; 0.4969 0.4280 0.7430; 0.3410 0.6579 0.2434; 0.3335 0.5012 0.4512; 0.3453 0.6581 0.7456; 0.6647 0.0005 0.9979; 0.8313 0.4247 0.2527; 0.6675 0.6591 0.2539", "N": "0.0018 0.9949 0.1909; 0.1702 0.2518 0.1887; 0.0026 0.1697 0.4365; 0.1913 0.4273 0.4383; 0.0020 0.9923 0.6904; 0.1651 0.2561 0.6855; 0.9985 0.1670 0.9395; 0.1657 0.4221 0.9381; 0.9771 0.4907 0.1979; 0.1940 0.7349 0.1939; 0.0042 0.6748 0.4376; 0.1922 0.9208 0.4500; 0.9974 0.4988 0.6815; 0.1961 0.7281 0.6921; 0.9971 0.6716 0.9433; 0.1697 0.9152 0.9330; 0.3363 0.9960 0.1854; 0.4936 0.2596 0.1819; 0.3351 0.1421 0.4469; 0.4725 0.4258 0.4354; 0.3371 0.0021 0.6608; 0.4960 0.2801 0.6954; 0.3321 0.1646 0.9294; 0.5072 0.4159 0.9142; 0.3353 0.5222 0.1809; 0.5020 0.7239 0.2013; 0.3342 0.6415 0.4094; 0.4767 0.9210 0.4427; 0.3595 0.5129 0.7059; 0.4798 0.7382 0.6866; 0.3423 0.6734 0.9093; 0.5229 0.9251 0.9440; 0.6622 0.0028 0.1627; 0.8284 0.2785 0.1966; 0.6572 0.1726 0.4323; 0.8315 0.4217 0.4127; 0.6601 0.0034 0.6865; 0.8299 0.2473 0.6825; 0.6663 0.1443 0.9471; 0.8303 0.4133 0.9347; 0.6866 0.5107 0.2034; 0.8061 0.7386 0.1982; 0.6635 0.6681 0.4125; 0.8288 0.9231 0.4348; 0.6454 0.4894 0.6848; 0.8281 0.7477 0.6863; 0.6664 0.6641 0.9361; 0.8098 0.9277 0.9488"}}, "run_times": ["one phase's search with PET-MAD, and its r²SCAN+rVV10 relaxations in our DFT code (96 atoms): 242 s on 4 vCPUs (AMD EPYC).", "one phase's search with PET-MAD, and its r²SCAN+rVV10 relaxations in our DFT code (96 atoms): 132 s on 8 vCPUs (AMD EPYC).", "one phase's r²SCAN+rVV10 relaxations in our DFT code as a clamped film, with starts and steps from PET-MAD (96 atoms): 147 s on 8 vCPUs (AMD EPYC).", "r²SCAN+rVV10 relaxations and responses to fields and strains, for 1 phase, in our DFT code (96 atoms): 103 s on one H200.", "the phases relaxed again in r²SCAN, in our DFT code, with steps from PET-MAD (96 atoms): 76 s on 8 vCPUs (AMD EPYC).", "r²SCAN relaxations and responses to fields and strains, for 1 phase, in our DFT code (96 atoms): 62 s on one H200.", "the phases relaxed again in PBEsol, in our DFT code, with steps from PET-MAD (96 atoms): 111 s on 8 vCPUs (AMD EPYC).", "PBEsol relaxations and responses to fields and strains, for 1 phase, in our DFT code (96 atoms): 62 s on one H200.", "the phases relaxed again in LDA, in our DFT code, with steps from PET-MAD (96 atoms): 115 s on 8 vCPUs (AMD EPYC).", "LDA relaxations and responses to fields and strains, for 1 phase, in our DFT code (96 atoms): 52 s on one H200.", "HSE06 single points in our DFT code, with a search for lower electronic states (96 atoms): 14 s on one H200."]}